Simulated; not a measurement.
{"material": "amorphous SiO₂/largely crystalline HfO₂ with an oxide layer of 50% Mg and 50% V, at 3.6×10¹⁴ cations/cm²", "family": "thinner and thicker dipole layers between amorphous silica and largely crystalline hafnia", "design": {"dopant": "V", "codopant": "Mg", "share": 50, "cations": 4}, "added_cations_1e14_per_cm2": {"Mg": 1.81, "V": 1.81}, "method": "Learned potentials made this structure. NEP89 quenched the two films, and PET-MAD relaxed them, and then, with every mass set to 25 u, melted the middle of the stack at 5000 K, held it at 3200 K for 4.5 ps, cooled it to 1400 K in 9 ps and then to 100 K, and relaxed it. r²SCAN at 500 eV (PAW, Γ point, dipole correction) then relaxed it for up to 12 steps, towards 0.12 eV/Å. Atoms tagged 0 stayed where the potentials put them, and those tagged 2 moved as one body. The undoped stacks' and crystalline oxides' values were calculated beforehand in the DFT code, with the same PAW files. A threshold shift is the vacuum step of a blank, which is the same stack with a layer of HfO₂, less this stack's. The blank's layer has as many cations as this one. What HSE06 adds to the blank is taken from a blank with eight. No cell was tested for whether bonds still join the silica to the hafnia.", "check_against_measurements": "At this dose the method failed its check. With La, Al and Y, mean shifts from the blank were 0.165 V off, where predicting no shift gives 0.166, though the three came out in the measured order. From the stack with no layer, which wasn't the check's zero, they were 0.05 V off. The measured values were interpolated or scaled from other doses, and the other elements and quantities are unchecked at this one. Measured with Mg alone, in other stacks: −0.2 V (Ritzenthaler et al., ICICDT 2015) and −0.5 V (Sato et al., VLSI Symposium 2008), both at unknown doses. No measured shift was compared for V.", "limits": "There is no silicon channel, gate metal or fixed charge, and the layer was put at the interface by hand. The potentials have no explicit long-range electrostatics. PET-MAD's energies favour large dipoles more than r²SCAN's do, so it probably exaggerates differences between layers. The slab's free faces can set its gap. The melt's height is fixed by an assumed volume for each oxide, which the added thickness mostly repeats.", "note": "This is one small glass. Its step scatters from glass to glass by 0.6 to 1.2 V, depending on the layer, so only the mean of many is a prediction. A state's shares are as the DFT code divides it among the atoms, and another division would give other shares.", "zero_of_the_shifts": "The blank only adds HfO₂ to HfO₂, which should shift nothing, yet its vacuum step lies 0.21 ± 0.05 V from that of the stack with no layer, for an unknown cause. So the zero of these shifts is unsure by about that much, and those from the blank were mostly more negative than the measured ones. This layer's mean shift is negative from the blank and positive from the stack with no layer, so the calculation doesn't show which way it moves a threshold.", "threshold_shift_of_all_cells_V": {"mean": -0.188, "standard_error": 0.069, "cells": 125, "mean_from_the_stack_with_no_layer": 0.022}, "r2SCAN": {"vacuum_step_hafnia_less_silica_eV": -0.914, "slab_gap_eV": 2.365, "highest_filled_state_shares": {"O": 0.95, "Si": 0.0, "Hf": 0.05, "Mg": 0.0, "V": 0.0}, "lowest_empty_state_shares": {"O": 0.27, "Si": 0.01, "Hf": 0.04, "Mg": 0.0, "V": 0.68}, "threshold_shift_V": -0.757, "largest_force_left_eV_per_angstrom": 0.091, "dopants": {"Mg": {"effective_coordination_number": 4.24, "oxygen_bond_angstrom": 1.998, "share_of_its_oxygens_on_Si": 0.0, "share_of_its_oxygens_on_Hf": 1.0}, "V": {"effective_coordination_number": 3.87, "oxygen_bond_angstrom": 1.72, "share_of_its_oxygens_on_Si": 0.38, "share_of_its_oxygens_on_Hf": 0.62}}, "Si_O_Si_bridges": 43, "oxygens_on_one_Si": 11, "O_O_bonds": 0}, "structure_from_the_learned_potentials": {"cell_angstrom": [10.5, 10.5, 28.0], "elements": "O Si O O O O O O O O O O O Si Si Si O O Si Si O O O O Si Si O Si Si O Si O Si O O O O Si O Si Si O O O Si O O O O O Si O O O O O O O Si O Si O Si O O Si Si Si Si O O O Hf O O Hf Hf O O O O O O O O O O O O Hf O O O Hf O Hf O O O O O O Hf O Hf O O Hf Hf Hf O O Hf O O O Hf Hf O O O O Hf O Hf Hf O Hf O Hf O Hf O O Hf Hf O O O Hf O O O Hf Mg O V V O O Mg O O O O", "tags": "01100111000100001100110111110001100100111000001010010110000111100011001111121122222111212221111211212221112211212222112211212122112221122211121211111111111", "positions_angstrom": [[9.02, 7.674, 6.142], [8.108, 6.953, 11.736], [2.188, 8.321, 12.651], [6.569, 7.898, 8.752], [5.704, 0.952, 7.794], [3.785, 9.959, 11.792], [6.529, 7.666, 11.52], [2.716, 1.827, 9.712], [7.184, 9.766, 6.204], [5.627, 4.313, 5.576], [6.888, 3.154, 7.461], [1.122, 4.356, 12.255], [9.786, 10.264, 6.102], [10.114, 6.482, 6.48], [3.222, 9.884, 6.422], [6.782, 3.162, 5.833], [7.113, 5.479, 12.15], [9.813, 1.304, 15.303], [4.653, 4.762, 6.842], [9.652, 3.538, 6.117], [5.438, 5.769, 10.238], [1.107, 6.288, 10.584], [3.261, 10.345, 7.974], [5.257, 2.753, 9.812], [5.713, 6.288, 11.723], [2.533, 6.233, 9.833], [1.876, 9.713, 10.134], [8.142, 8.728, 14.256], [9.175, 4.836, 8.739], [6.327, 1.685, 5.342], [5.993, 0.391, 6.27], [7.527, 10.004, 10.543], [2.767, 8.831, 11.19], [0.166, 2.249, 5.975], [3.303, 5.57, 6.417], [9.453, 5.883, 12.096], [5.41, 5.811, 7.808], [2.508, 6.942, 6.834], [3.392, 7.467, 10.534], [5.089, 2.077, 12.818], [7.835, 8.752, 9.513], [2.224, 7.022, 8.427], [3.272, 8.268, 6.342], [9.987, 6.098, 8.072], [8.67, 9.215, 6.633], [1.891, 0.118, 5.801], [8.733, 7.695, 10.422], [4.352, 3.371, 7.678], [6.186, 1.244, 11.978], [10.084, 5.055, 5.67], [0.534, 0.724, 6.504], [9.899, 4.343, 10.1], [1.067, 7.062, 6.123], [1.878, 10.323, 14.392], [5.962, 3.017, 13.847], [8.748, 9.251, 8.254], [8.274, 3.358, 5.261], [9.363, 3.619, 7.7], [5.638, 2.512, 8.267], [3.952, 2.892, 11.899], [7.439, 0.212, 12.027], [4.48, 6.164, 12.71], [0.172, 5.171, 11.272], [4.597, 10.316, 5.702], [0.81, 0.624, 8.134], [6.348, 6.304, 9.008], [3.675, 3.069, 10.258], [5.35, 4.011, 15.012], [2.168, 0.381, 9.024], [7.698, 5.417, 9.003], [8.836, 1.033, 12.38], [3.066, 4.623, 9.93], [8.284, 5.262, 13.953], [8.201, 7.4, 13.305], [9.482, 6.184, 15.102], [1.988, 0.738, 22.306], [0.356, 10.003, 15.813], [1.174, 3.596, 15.786], [3.737, 7.137, 22.738], [3.737, 9.944, 22.679], [7.236, 9.946, 22.687], [7.239, 1.888, 22.737], [3.737, 4.695, 22.684], [7.223, 3.474, 19.085], [9.081, 3.453, 13.755], [7.201, 5.797, 17.788], [8.977, 4.742, 20.73], [4.175, 1.124, 13.785], [8.986, 7.463, 20.923], [8.986, 0.741, 22.309], [5.486, 9.99, 20.725], [3.858, 0.499, 18.345], [5.407, 3.655, 16.57], [2.036, 10.142, 18.566], [0.388, 8.814, 19.163], [1.988, 5.989, 22.311], [6.43, 5.322, 14.921], [5.128, 8.558, 17.035], [8.976, 9.99, 20.725], [7.198, 8.77, 19.023], [7.235, 4.697, 22.692], [5.486, 4.741, 20.73], [5.488, 0.74, 22.31], [3.828, 4.163, 14.478], [5.45, 4.339, 18.475], [1.935, 8.892, 16.884], [3.737, 1.885, 22.737], [0.238, 3.326, 21.211], [5.268, 9.671, 18.618], [0.323, 5.422, 16.283], [1.985, 4.737, 20.728], [4.722, 6.153, 18.095], [3.739, 8.575, 21.208], [1.988, 2.211, 20.919], [5.487, 7.462, 20.925], [1.985, 9.986, 20.724], [3.184, 6.977, 13.912], [8.806, 4.651, 18.544], [0.235, 9.945, 22.676], [0.238, 7.137, 22.737], [9.335, 4.022, 16.749], [0.907, 0.789, 17.423], [0.238, 8.574, 21.207], [1.651, 5.82, 14.526], [7.237, 3.331, 21.214], [9.124, 8.239, 18.466], [7.239, 7.139, 22.739], [3.738, 3.326, 21.21], [0.182, 3.579, 18.935], [1.959, 3.811, 13.986], [0.239, 1.886, 22.736], [8.986, 5.991, 22.314], [5.49, 2.213, 20.925], [9.791, 6.39, 17.974], [6.136, 6.865, 16.466], [5.488, 5.99, 22.315], [8.987, 2.214, 20.923], [0.236, 4.695, 22.682], [4.113, 8.837, 14.343], [3.252, 7.326, 17.386], [3.746, 3.555, 19.086], [1.987, 7.46, 20.921], [1.917, 5.872, 17.526], [7.237, 8.58, 21.211], [2.013, 4.39, 18.819], [9.648, 9.247, 14.398], [3.328, 10.076, 13.563], [9.738, 1.874, 13.668], [7.258, 9.765, 13.338], [3.605, 8.565, 19.093], [0.048, 2.478, 17.025], [4.126, 6.676, 15.66], [7.342, 8.134, 15.53], [9.404, 9.327, 16.971], [0.845, 2.059, 13.312]]}, "structure_after_r2SCAN": {"cell_angstrom": [10.5, 10.5, 28.0], "elements": "O Si O O O O O O O O O O O Si Si Si O O Si Si O O O O Si Si O Si Si O Si O Si O O O O Si O Si Si O O O Si O O O O O Si O O O O O O O Si O Si O Si O O Si Si Si Si O O O Hf O O Hf Hf O O O O O O O O O O O O Hf O O O Hf O Hf O O O O O O Hf O Hf O O Hf Hf Hf O O Hf O O O Hf Hf O O O O Hf O Hf Hf O Hf O Hf O Hf O O Hf Hf O O O Hf O O O Hf Mg O V V O O Mg O O O O", "tags": "01100111000100001100110111110001100100111000001010010110000111100011001111121122222111212221111211212221112211212222112211212122112221122211121211111111111", "positions_angstrom": [[9.02, 7.674, 6.142], [8.044, 6.971, 11.761], [2.123, 8.338, 12.663], [6.569, 7.898, 8.752], [5.704, 0.952, 7.794], [3.732, 9.966, 11.829], [6.474, 7.712, 11.56], [2.718, 1.828, 9.7], [7.184, 9.766, 6.204], [5.627, 4.313, 5.576], [6.888, 3.154, 7.461], [1.063, 4.411, 12.307], [9.786, 10.264, 6.102], [10.114, 6.482, 6.48], [3.222, 9.884, 6.422], [6.782, 3.162, 5.833], [7.039, 5.514, 12.172], [9.72, 1.324, 15.332], [4.653, 4.762, 6.842], [9.652, 3.538, 6.117], [5.418, 5.811, 10.241], [1.073, 6.299, 10.586], [3.261, 10.345, 7.974], [5.254, 2.762, 9.809], [5.648, 6.337, 11.735], [2.505, 6.239, 9.845], [1.859, 9.721, 10.134], [8.052, 8.736, 14.287], [9.175, 4.836, 8.739], [6.327, 1.685, 5.342], [5.993, 0.391, 6.27], [7.516, 10.02, 10.551], [2.722, 8.84, 11.21], [0.166, 2.249, 5.975], [3.303, 5.57, 6.417], [9.387, 5.893, 12.107], [5.41, 5.811, 7.808], [2.508, 6.942, 6.834], [3.353, 7.473, 10.563], [5.027, 2.071, 12.844], [7.82, 8.765, 9.516], [2.224, 7.022, 8.427], [3.272, 8.268, 6.342], [9.987, 6.098, 8.072], [8.67, 9.215, 6.633], [1.891, 0.118, 5.801], [8.677, 7.693, 10.439], [4.352, 3.371, 7.678], [6.138, 1.249, 12.009], [10.084, 5.055, 5.67], [0.534, 0.724, 6.504], [9.887, 4.356, 10.109], [1.067, 7.062, 6.123], [1.76, 10.339, 14.395], [5.868, 3.016, 13.896], [8.748, 9.251, 8.254], [8.274, 3.358, 5.261], [9.363, 3.619, 7.7], [5.638, 2.512, 8.267], [3.937, 2.896, 11.895], [7.396, 0.223, 12.042], [4.419, 6.205, 12.731], [0.124, 5.201, 11.294], [4.597, 10.316, 5.702], [0.81, 0.624, 8.134], [6.348, 6.304, 9.008], [3.669, 3.073, 10.259], [5.256, 4.024, 15.046], [2.168, 0.381, 9.024], [7.698, 5.417, 9.003], [8.785, 1.051, 12.414], [3.049, 4.629, 9.942], [8.19, 5.286, 13.979], [8.168, 7.416, 13.329], [9.385, 6.184, 15.141], [1.863, 0.717, 22.358], [0.254, 10.016, 15.878], [1.056, 3.622, 15.847], [3.612, 7.116, 22.79], [3.612, 9.922, 22.731], [7.11, 9.924, 22.738], [7.114, 1.866, 22.789], [3.612, 4.673, 22.736], [7.101, 3.461, 19.132], [9.006, 3.479, 13.796], [7.067, 5.784, 17.833], [8.852, 4.72, 20.782], [4.09, 1.13, 13.805], [8.861, 7.441, 20.975], [8.861, 0.719, 22.361], [5.361, 9.968, 20.777], [3.719, 0.485, 18.4], [5.293, 3.66, 16.604], [1.911, 10.128, 18.626], [0.271, 8.808, 19.212], [1.862, 5.967, 22.363], [6.332, 5.329, 14.952], [5.031, 8.563, 17.096], [8.851, 9.968, 20.777], [7.072, 8.761, 19.078], [7.11, 4.675, 22.744], [5.361, 4.719, 20.782], [5.363, 0.718, 22.362], [3.737, 4.206, 14.502], [5.328, 4.336, 18.524], [1.808, 8.889, 16.909], [3.612, 1.864, 22.788], [0.113, 3.304, 21.263], [5.152, 9.687, 18.67], [0.196, 5.444, 16.362], [1.86, 4.715, 20.78], [4.601, 6.147, 18.131], [3.614, 8.553, 21.26], [1.863, 2.189, 20.971], [5.362, 7.44, 20.977], [1.86, 9.964, 20.775], [3.109, 6.991, 13.946], [8.675, 4.657, 18.604], [0.11, 9.923, 22.728], [0.113, 7.116, 22.788], [9.218, 4.032, 16.813], [0.79, 0.793, 17.48], [0.113, 8.552, 21.259], [1.559, 5.87, 14.6], [7.112, 3.309, 21.266], [9.001, 8.266, 18.525], [7.114, 7.117, 22.791], [3.613, 3.304, 21.262], [0.058, 3.58, 18.984], [1.853, 3.865, 14.062], [0.114, 1.864, 22.788], [8.861, 5.97, 22.366], [5.364, 2.191, 20.977], [9.643, 6.406, 18.028], [6.019, 6.875, 16.511], [5.363, 5.968, 22.366], [8.862, 2.192, 20.974], [0.111, 4.674, 22.734], [3.997, 8.856, 14.396], [3.143, 7.336, 17.432], [3.628, 3.55, 19.131], [1.862, 7.438, 20.973], [1.794, 5.897, 17.594], [7.112, 8.558, 21.263], [1.894, 4.391, 18.869], [9.554, 9.252, 14.467], [3.225, 10.089, 13.594], [9.67, 1.903, 13.704], [7.197, 9.774, 13.348], [3.481, 8.556, 19.133], [-0.072, 2.487, 17.077], [4.027, 6.694, 15.698], [7.219, 8.13, 15.536], [9.286, 9.354, 17.029], [0.78, 2.113, 13.36]]}, "run_times": ["melt and quench of 2 cells with the learned potential PET-MAD, 64 runs (155 atoms): 1,816 to 5,618 s each on 4 vCPUs (AMD EPYC, Intel Xeon).", "r²SCAN relaxation, 128 runs (155 atoms): 90 to 798 s each on 16 vCPUs (AMD EPYC, Intel Xeon).", "HSE06 single point, 4 runs (155 atoms): 434 to 780 s each on 16 vCPUs (AMD EPYC)."]}